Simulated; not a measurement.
{"formula": "K3PtH5", "space_group": "P4/mbm", "property": "band gap under pressure", "method": {"name": "r²SCAN, from cells of slightly less and more volume with the shape and atoms relaxed, at 0 K", "program": "dft", "known_error": "In our tests of r²SCAN on nine mostly stiff crystals without moments, the gap's dE/d ln V was on average 1.0 eV from the measured one and its dE/dP 7 meV per GPa, though a soft crystal's error per GPa can be many times that."}, "notes": ["The slopes leave out spin–orbit coupling, which can change them.", "The remaining notes are on the crystal's structure and ground state.", "The gap in r²SCAN is typically 20 to 30% too narrow, by our tests."], "caution": "Some of these results are doubtful; see the notes after them.", "structure": {"cell": {"a": 7.356, "c": 5.719}, "sites": [["K", "2a", 0, 0, 0], ["K", "4h", 0.1833, 0.6833, 0.5], ["Pt", "2d", 0, 0.5, 0], ["H", "2b", 0, 0, 0.5], ["H", "8k", 0.3869, 0.8869, 0.2011]], "relaxed_in": "r²SCAN", "starting_structure": "a calculated one from the Materials Project"}, "values": {"gap_slope_with_pressure_meV_per_GPa": -24.7, "gap_slope_with_log_volume_eV": 0.48, "least_direct_gap_slope_with_log_volume_eV": -0.52, "hydrostatic_bulk_modulus_GPa": 19.5}, "ground_state": {"method": "r²SCAN", "program": "dft", "energy_above_hull_meV_per_atom": 4, "band_gap_eV": 3.47, "band_gap_with_spin_orbit_eV": 3.44, "magnetic_order": "none"}, "notes_on_the_results": {"notes": ["With 2% less and more volume (steps of 0.02 in ln V), and the shape and atoms relaxed, the pressure changes by +0.41 and −0.37 GPa, which is a bulk modulus of 19.5 GPa. Each 1% of volume changes a by 0.39% and c by 0.21%.", "The r²SCAN gap changes by −10 meV when squeezed and by +9 meV when stretched, so dE/d ln V is 0.48 eV and dE/dP is −24.7 meV per GPa.", "The least direct gap changes by +10 meV when squeezed and by −11 meV when stretched, so its dE/d ln V is −0.52 eV and its dE/dP is 26.8 meV per GPa.", "A slope of under 1 eV in the volume is within the method's error, so even its sign is unsure."]}, "run_times": {"this_property": ["r²SCAN relaxation in a fixed cell, 5 runs (18 atoms, 175 k-points): from 6 s (1 step) to 14 s (3 steps) on 16 vCPUs (AMD EPYC), summing to 51 s.", "r²SCAN single point with band energies, 3 runs (18 atoms, 36 k-points): from 15 s (bands at 35 k-points) to 16 s (bands at 34 k-points) on 4 vCPUs (AMD EPYC), summing to 47 s.", "Together these used 17 vCPU-minutes."]}}